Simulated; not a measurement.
{"formula": "La2BiO5", "space_group": "C2", "property": "electronic permittivity and Born charges", "method": {"name": "HSE06 perturbation theory, with the ions held, on the structure from r²SCAN", "program": "dft", "known_error": "In our tests of HSE06 on 19 crystals without moments, the electronic permittivity was typically 2% from the measured one, and at worst 35% too low."}, "notes": ["The indices and the reflectance, at normal incidence, hold well below the gap and above the vibrations, and the polarisability is by Clausius and Mossotti's relation. A single permittivity is a mean over directions, and the single index and the reflectance follow from the mean electronic permittivity. The principal indices are listed lowest first, and the birefringence is their spread.", "Tensors have x along a and y in the plane of a and b, and a Born tensor is that of the atom at its site's listed position, with a row for each direction of the field. An element's sites are numbered in the structure's order.", "The structure's stability wasn't tested in HSE06.", "The values leave out spin–orbit coupling.", "The remaining notes are on the crystal's structure and ground state.", "The gap in r²SCAN is typically 20 to 30% too narrow, by our tests."], "caution": "Some of these results are doubtful; see the notes after them.", "values": {"electronic_permittivity": 4.37, "refractive_index": 2.09, "principal_refractive_indices": [2.049, 2.095, 2.126], "birefringence": 0.077, "reflectance_below_the_gap": 0.124, "electronic_polarisability_Å3_per_formula_unit": 17.1, "electronic_permittivity_tensor": [[4.42, 0, 0.05], [0, 4.2, 0], [0.05, 0, 4.49]], "born_charges_e": [{"site": "La1", "mean": 4.32, "tensor": [[5.33, 0, -0.04], [0, 2.61, 0], [0.05, 0, 5.02]]}, {"site": "La2", "mean": 4.29, "tensor": [[3.88, 0, 0.29], [0, 4.06, 0], [-0.06, 0, 4.93]]}, {"site": "La3", "mean": 4.08, "tensor": [[3.1, 0, -0.22], [0, 4.48, 0], [-0.19, 0, 4.67]]}, {"site": "La4", "mean": 4.11, "tensor": [[4.77, 0, -0.04], [0, 4.5, 0], [-0.08, 0, 3.06]]}, {"site": "Bi1", "mean": 4.74, "tensor": [[4.69, 0, 0.34], [0, 4.46, 0], [0.32, 0, 5.08]]}, {"site": "Bi2", "mean": 3.5, "tensor": [[4.5, 0, -0.15], [0, 2.24, 0], [-0.06, 0, 3.75]]}, {"site": "O1", "mean": -2.29, "tensor": [[-1.96, 0.02, -0.29], [0.1, -2.63, 0.65], [-0.17, 0.5, -2.3]]}, {"site": "O2", "mean": -2.63, "tensor": [[-2.8, 0.43, 0.18], [0.15, -2.36, -0.17], [0.18, -0.45, -2.73]]}, {"site": "O3", "mean": -2.52, "tensor": [[-2.66, -0.06, -0.11], [-0.23, -2.28, -0.26], [-0.09, -0.04, -2.62]]}, {"site": "O4", "mean": -2.48, "tensor": [[-2.87, 0.02, 0.97], [-0.03, -1.88, 0], [0.94, -0.1, -2.68]]}, {"site": "O5", "mean": -2.6, "tensor": [[-2.84, -0.04, -0.83], [0.21, -2.02, 0.17], [-0.84, -0.11, -2.92]]}]}, "structure": {"cell": {"a": 5.684, "b": 17.007, "c": 5.613, "beta": 93.78}, "sites": [["La", "2a", 0, 0, 0], ["La", "2a", 0, 0.3247, 0], ["La", "2a", 0, 0.6618, 0], ["La", "2b", 0, 0.1633, 0.5], ["Bi", "2b", 0, 0.5115, 0.5], ["Bi", "2b", 0, 0.8074, 0.5], ["O", "4c", 0.1604, 0.4259, 0.7336], ["O", "4c", 0.2351, 0.7451, 0.2615], ["O", "4c", 0.2383, 0.585, 0.7373], ["O", "4c", 0.248, 0.5518, 0.2616], ["O", "4c", 0.2495, 0.2531, 0.2448]], "relaxed_in": "r²SCAN", "starting_structure": "a calculated one from the Materials Project"}, "ground_state": {"method": "r²SCAN", "program": "dft", "energy_above_hull_meV_per_atom": 109, "magnetic_order": "none"}, "notes_on_the_results": {"notes": ["Where the gap without exact exchange is narrow or closed, as it is here, HSE06's electronic permittivity can be far off. In our test on PbS, as HSE06 relaxed it, it was 24% too low.", "The remaining notes are on the crystal's structure and ground state.", "The crystal's relaxation began in space group P1 with 16 atoms in the primitive cell, and ended within 0.03 Å of the higher symmetry of space group C2."]}, "run_times": {"this_property": ["HSE06 single point (16 atoms, 18 k-points): 20 s on 16 vCPUs (Intel Xeon).", "HSE06 DFPT permittivity and Born charges with their ground state (16 atoms, 18 k-points, further k-points of its own for the field's response): 2.8 min on 16 vCPUs (Intel Xeon).", "Together these used 50 vCPU-minutes."]}}